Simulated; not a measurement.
{"formula": "Zn2SnSiAs4", "space_group": "I-4", "property": "point defect", "of": {"defect": "As vacancy"}, "method": {"name": "r²SCAN supercell at one k-point, searched from several starting structures in PBEsol, corrected for its size, and set against HSE06's band edges", "program": "VASP 6.6.1, with our DFT code for the band edges and the permittivity, and pydefect 0.10.1 for the correction", "known_error": "Seven anion vacancies' levels were 0.6 eV from measured ones on average; formation energies were 0.5 eV off for Schottky and Frenkel pairs, nearly all in halides, and a like calculation of neutral oxygen vacancies was 0.8 eV off."}, "notes": ["Charges from +3 to −1 were calculated, in a supercell of 48 atoms whose images lie 10.7 Å apart. There, at one mean-value k-point, away from Γ, VASP relaxed twelve defect structures with PBEsol, and then, with r²SCAN, the best at each charge that the defect held. A relaxation stops, often at its first step in the second functional, once it is predicted to gain under 4 meV more in the first or 8 meV in the second, and that gain is counted. One that runs out of steps may have up to 50 meV left. The size correction (after Kumagai and Oba) uses a static permittivity of 14.0 to 14.2 by axis."], "caution": "Some of these results are doubtful; see the notes after them.", "structure": {"cell": {"a": 5.733, "c": 11.356}, "sites": [["Zn", "2a", 0, 0, 0], ["Zn", "2c", 0, 0.5, 0.25], ["Sn", "2b", 0, 0, 0.5], ["Si", "2d", 0, 0.5, 0.75], ["As", "8g", 0.2297, 0.2454, 0.8672]], "relaxed_in": "r²SCAN", "starting_structure": "a calculated one from the Open Quantum Materials Database"}, "values": {"host_band_gap_eV": 1.36, "stable_charges": [1, 0, -1], "further_charges_may_be_stable": true, "transition_levels": [{"charges": "+1/0", "above_valence_band_eV": null, "below_conduction_band_eV": null}, {"charges": "0/-1", "above_valence_band_eV": 0.88, "below_conduction_band_eV": 0.49}], "formation_energy_with_fermi_level_at_valence_band_top_eV": {"+1": null, "0": 1.83, "-1": 2.71}, "formation_energy_with_fermi_level_in_mid_gap_eV": 1.83, "growth_for_these_energies": {"favours_the_defect": "most", "chemical_potentials_from_elements_at_0_K_eV": {"As": -0.52}, "in_equilibrium_with": ["the phases into which the crystal would decompose, in its place", "elemental Sn", "elemental Zn", "solid ZnSnAs₂ from the Materials Project"]}, "opposite_growth": {"chemical_potentials_from_elements_at_0_K_eV": {"As": 0.0}, "in_equilibrium_with": ["the phases into which the crystal would decompose, in its place", "elemental As"], "adds_to_formation_energy_eV": 0.52}, "unpaired_electrons": {"+1": 0, "0": 1, "-1": 0}}, "ground_state": {"method": "r²SCAN", "program": "our DFT code", "energy_above_hull_meV_per_atom": 7, "magnetic_order": "none"}, "notes_on_the_results": {"notes": ["Aligned by the mean electrostatic potential, HSE06's valence-band top lies 0.20 eV below r²SCAN's, and its conduction-band bottom 0.19 eV above r²SCAN's, whose gap is 0.97 eV with the supercell's settings. These values leave out spin–orbit coupling, which narrows the ground state's gap by 0.10 eV. Unless it is said below, a deep level stays put while those edges move, so its depth changes by that edge's shift.", "It isn't clear whether one of its orbitals shifts with a band edge from r²SCAN to HSE06, which leaves its donor level (between 0.86 and 1.26 eV below the conduction-band bottom) unsettled.", "At a charge of +1, its nearest Si (at first 2.37 Å away) moves about 0.1 Å outwards, its 2 nearest Zn (at first 2.45 to 2.48 Å away) move about 0.35 Å outwards, and its nearest Sn (at first 2.61 Å away) moves about 0.55 Å inwards. At a charge of 0, with one unpaired electron and 40% of the atoms' spin on one Si and one Sn, its nearest Si (at first 2.37 Å away) moves about 0.1 Å inwards, its 2 nearest Zn (at first 2.45 to 2.48 Å away) move about 0.35 Å outwards, and its nearest Sn (at first 2.61 Å away) moves about 0.55 Å inwards. At a charge of −1, its nearest Si (at first 2.37 Å away) moves about 0.25 Å inwards, its 2 nearest Zn (at first 2.45 to 2.48 Å away) move by 0.1 to 0.4 Å outwards, and its nearest Sn (at first 2.61 Å away) moves about 0.6 Å inwards.", "These energies put the crystal 7 meV per atom above its competing phases of other formulas, which is within the functional's error, so it is taken as level with them, which narrows the chemical potentials' range or fixes them.", "At a charge of +1 the defect can capture an electron from the conduction-band bottom, which frees 0.86 eV. Its luminescence isn't settled, since its level (+1/0) turns on whether one of its orbitals moves with a band edge, which is in doubt, so these numbers are only for information. The atoms then move, by 1.9 amu^½ Å in mass-weighted distance, and give 0.15 eV to phonons, so the emission peaks at 0.71 eV. By the forces that set off that motion, the phonons' mean energy is 25 meV, and so the Huang–Rhys factor is 6.1. That makes the band 0.14 eV wide at half its height in the cold, and 0.22 eV at 300 K. The two states' parabolas cross 0.85 eV up, which is the classical barrier to capture without light. Any error in HSE06's gap passes into these energies.", "These numbers aren't settled, and are only for information. With the Fermi level at the valence-band top, the formation energy came out at 1.33 eV at a charge of +1. Counted from the valence-band top, the runs put the level (+1/0) at 0.50 eV.", "The remaining notes are on the crystal's structure and ground state.", "At its size, the gap in r²SCAN is typically 20 to 40% too narrow, by our tests, and can be under half the real one."]}, "run_times": {"this_property": ["Our DFT code, r²SCAN single point (8 atoms, 4×4×4 k-mesh): 9 s on 4 vCPUs (AMD EPYC).", "Our DFT code, HSE06 single point with band energies (8 atoms, 75 k-points, bands at 3 k-points): 60 s on 16 vCPUs (AMD EPYC).", "Our DFT code, r²SCAN single point with band energies (8 atoms, 5×5×5 k-mesh, bands at 4 k-points): 12 s on 4 vCPUs (AMD EPYC).", "Our DFT code, r²SCAN DFPT Γ-point phonons, permittivity and Born charges with their ground state (8 atoms, 128 k-points, further k-points of its own for the field's response): 63 s on 16 vCPUs (AMD EPYC).", "pydefect, finite-size charge corrections, 12 runs: 2 to 3 s each on 4 vCPUs (Intel Xeon), summing to 27 s.", "Its runs, timed or not, include those on the perfect crystal, and any on an element, but not those behind its hull of competing phases."]}}